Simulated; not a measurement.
{"subject": "GaAs with Zn on 3.12% of the Ga sites (6.9×10²⁰ cm⁻³)", "series": ["Dopants on 3.12% of the Ga sites of GaAs (6.9×10²⁰ cm⁻³)", "Zn on Ga in GaAs"], "host": {"name": "GaAs", "space_group": "F-43m", "conventional_vectors_ang": {"a": [5.668, 0.0, 0.0], "b": [0.0, 5.668, 0.0], "c": [0.0, 0.0, 5.668]}, "about": "Its lattice was relaxed beforehand in our DFT code, with r²SCAN.", "conduction_edge_at": "Γ", "valence_edge_at": "Γ"}, "cell": {"about": "One neutral dopant in a periodic cell with the undoped lattice, so the dopants form an ordered array, all of them substitutional, with no pairs, clusters or compensating defects. It doesn't show whether so much can be dissolved, or how much of it would be active in a real sample. In particular, one neutral dopant can't form a negative DX centre by taking another's electron.", "formula": "Ga31As32Zn", "nearest_dopants_apart_ang": 11.3, "vectors_ang": [[11.336, 0.0, 0.0], [0.0, 11.336, 0.0], [0.0, 0.0, 11.336]]}, "structure": {"method": "r²SCAN in VASP 6.6.1 (our patched build), on a k-mesh of 3×3×3, through Γ, with our own optimiser. PBEsol first relaxed 6 starts with no symmetry in a cell of 64 atoms: the dopant on its site, with its neighbours moved out or in, with a bond broken in either of two ways, and shaken. r²SCAN then relaxed the lowest few there, each with the symmetry that it nearly had, and the best once more with no symmetry and a bond stretched. A form with less symmetry is taken only if it's lower by about 0.03 eV. In r²SCAN, a dopant whose valence differs from the replaced atom's began with a moment, and unless one is given lost it, or was lower without it. A hybrid's own relaxation, which wasn't run, might trap a carrier that this leaves free.", "site": "Ga site, beside 4 As", "point_group": "-43m", "keeps_the_site's_symmetry": true, "dopant's_move_ang": 0.0, "bonds_ang": ["As 2.435", "As 2.435", "As 2.435", "As 2.435"], "the_replaced_atom's_bonds_ang": ["As 2.454", "As 2.454", "As 2.454", "As 2.454"], "atoms_near_the_dopant_ang": ["Zn 0.000 0.000 0.000", "As -1.406 1.406 -1.406", "As -1.406 -1.406 1.406", "As 1.406 1.406 1.406", "As 1.406 -1.406 -1.406", "Ga 0.024 2.822 2.822", "Ga -0.024 2.822 -2.822", "Ga -0.024 -2.822 2.822", "Ga 0.024 -2.822 -2.822", "Ga 2.822 0.024 2.822", "Ga 2.822 -0.024 -2.822", "Ga 2.822 2.822 0.024", "Ga 2.822 -2.822 -0.024", "Ga -2.822 -0.024 2.822", "Ga -2.822 0.024 -2.822", "Ga -2.822 2.822 -0.024", "Ga -2.822 -2.822 0.024"]}, "lattice_strain": {"method": "r²SCAN in VASP 6.6.1 (our patched build): the doped cell's stress, less the undoped cell's and corrected for the plane waves' cutoff and the forces left on its atoms, over the host's stiffness. This is the strain that would free the cell, to first order, averaged over the dopant's orientations. It includes the free carriers' own effect. The bands below are at the undoped lattice, and the gap's further change is the undoped host's under this strain, in r²SCAN.", "known_error": "Against measured lattices, for 17 dopants in Si, Ge, diamond, GaAs, GaSb and two oxides, the median error in the strain over the dopants' density was 0.25 Å³, or 9%, with every sign right, which passed our check. In those oxides, Nb's in SrTiO₃ was 1% too large, and Sn's in In₂O₃ 37% too small. It has no layered host.", "mean_linear_strain_percent": -0.036, "linear_strain_over_the_dopants'_density_ang3": -0.52, "gap's_further_change_eV": 0.009}, "bands": {"method": "Each method is a self-consistent run in VASP 6.6.1 (our patched build) on the structure above, with a Gaussian smearing of 0.08 eV and no spin–orbit coupling. Our own script unfolds its orbitals by projecting them on the host's Bloch states. A doped cell's band edge is where most of the weight of the host's edge state has gone, so the dopant's own states may lie in the gap beyond it. Where the dopant splits degenerate states, an edge or valley is the mean of those that fold onto one k-point of the cell. Changes are from the same cell with no dopant, and an edge's own shift is against the mean potential at the cores of the host's atoms beyond the dopant's neighbours. A share on an atom is that of the weight within all the atoms' spheres. Carriers count as free where over half of their orbital (or 35%, if that gives a whole number of them) lies on the host's few states nearest the edge, or nearly all on its nearest dozen, and the edge itself holds some. Two filled orbitals that share one such state evenly count as one. The plane waves reach 430 eV, with the PAW files As_GW, Ga_d_GW and Zn_GW. The undoped host's Fermi surface for that many carriers comes from fine k-meshes of its primitive cell, in the same method, at 0 K, and gives the rigid bands' values. The unfolded band's shift and slope at 4 pairs of k-points then give the values with the dopant, and those with the same carriers in a uniform background in its place. Those points lie away from the array's Bragg planes, on HSE06's surface for the nearest of 0.5, 1, 2 or 3 carriers in the cell. An ordered array also slows an orbital just by mixing in the host's states that it folds nearby, as a random alloy wouldn't. So the slope is divided by that which the same mixture of up to 14 of the nearest would have in the rigid bands. The Fermi level and the edges keep the array's repulsion between those states, except among nearly level ones, whose mean is taken. The optical mass is ne²/ε₀ωp², with ωp unscreened, so a measured plasma edge lies lower by about √ε∞. It has no enhancement by phonons. None of these functionals has the carriers' dynamical screening, which narrows a real doped crystal's gap, and only the hybrid has part of their exchange. The absorption edge is the lowest vertical transition that the carriers don't block, whether or not it's allowed, with no excitons or band tails. The band that holds no carriers is taken to shift as its edge does. The array folds host states near the valence edge onto each other, and the dopant's self-consistent potential mixes them. The scattering potential is the root-mean-square matrix element between those that first become nearly level, about 0.27 eV from the edge and 0.55 Å⁻¹ apart, times the cell's volume. Where a second band is nearly level at the same wavevector, the mean includes the element with it too, which may be zero by symmetry. In the Born approximation the rate of scattering between them goes as its square. It isn't a mobility, and says nothing of scattering between other states. It's left out where the dopant mixes them strongly with further levels.", "known_error": "The masses missed our check against measured plasma energies: for 10 pairs of host and dopant, HSE06's median error was 32%, and the meta-GGAs' 19 to 34%. In HSE06, Mo in In₂O₃ got no mass, and counts as a miss. P in Ge was within 1%, Sn in In₂O₃ about 10% too light, C in GaAs 45% too heavy, and Nb in SrTiO₃ 65% too light. Two labs' masses for Al in ZnO themselves differ by a factor of 1.8. The rise of the absorption edge, or of the Fermi level over the valence edge, missed our check: for 10 donors in oxides and GaN, HSE06's was always above the measured one, by a median of 0.24 eV, or 82%, and the meta-GGAs' by 0.23 to 0.29 eV. It had the right order in 39 of the 41 pairs of one lab's samples that differ by over 0.05 eV. The gap's narrowing by carriers missed our check: for Si in β-Ga₂O₃ and Zn in GaAs, HSE06 gave only about 12% of that inferred from measurements, and the meta-GGAs about 5%. In our tests on F in ZnO and Al in Si, a cutoff of 620 eV with finer grids moved the meta-GGAs' change of gap, Fermi level and mass by at most 1%. For Al in 54 atoms of Si, a finer k-mesh moved HSE06's by 3%, 1% and under 1%. The array's shape matters. For 147 dopants in two shapes of cell, scaled to one concentration, r²SCAN's change of gap differed by a median of 0.012 eV (28% of it), and for one in ten by over 0.04 eV, or more than its own size. Between two shapes of cell, for 120 donors and acceptors in r²SCAN, the dopant's effect on the Fermi level differed by a median of 0.006 eV (2% of its depth), and for one in ten by over 0.04 eV (9%). Its effect on the mass differed by under 4% of the mass for nine in ten. ", "HSE06, a screened hybrid": {"k_mesh": "2×2×2, shifted off Γ", "spin": "It was run without spin.", "outcome": "Each dopant gives 1 free hole to the host's valence band, or 6.9×10²⁰ cm⁻³.", "undoped_gap_eV": 1.304, "gap_change_eV": -0.034, "conduction_edge": {"shift_eV": 0.061, "weight_kept_percent": 97, "on_the_dopant_percent": 0.5}, "valence_edge": {"shift_eV": 0.095, "weight_kept_percent": 98, "on_the_dopant_percent": 1.5}, "next_valleys": [{"band": "conduction", "at": "L", "from_the_edge_when_undoped_eV": 0.411, "change_eV": 0.002}], "free_holes": {"with_the_dopant": {"fermi_level_below_the_valence_edge_eV": 0.226, "fermi_level_below_the_conduction_edge_eV": 1.496, "absorption_edge's_rise_eV": 0.374, "optical_mass_in_electron_masses": 0.396, "unscreened_plasma_energy_eV": 1.55}, "undoped_in_a_uniform_background": {"gap_change_eV": -0.017, "fermi_level_below_the_valence_edge_eV": 0.232, "absorption_edge's_rise_eV": 0.397, "optical_mass_in_electron_masses": 0.395, "unscreened_plasma_energy_eV": 1.55}, "undoped_with_rigid_bands": {"fermi_level_below_the_valence_edge_eV": 0.228, "absorption_edge's_rise_eV": 0.41, "optical_mass_in_electron_masses": 0.397, "unscreened_plasma_energy_eV": 1.54, "states_at_the_fermi_level_per_eV_cm3": 4.7e+21}}, "band_at_the_fermi_surface": {"slope_over_the_undoped_band's": 1.0, "at_each_pair_of_k_points": [1.0, 1.0, 1.0, 1.0], "with_only_the_seven_nearest_put_down_to_the_array": 0.99, "with_the_array's_own_slowing": 0.98, "weight_kept_percent": 96, "on_the_dopant_percent": 1.9, "mostly_in_its_shell": "p", "on_the_replaced_atom_when_undoped_percent": 0.9}, "scattering_potential_for_holes_eV_ang3": 42.0}, "r²SCAN, a meta-GGA": {"k_mesh": "6×6×6, shifted off Γ", "spin": "It was run without spin.", "outcome": "Each dopant gives 1 free hole to the host's valence band, or 6.9×10²⁰ cm⁻³.", "gap_change_eV": -0.014, "conduction_edge": {"shift_eV": 0.062, "weight_kept_percent": 97, "on_the_dopant_percent": 0.5}, "valence_edge": {"shift_eV": 0.076, "weight_kept_percent": 98, "on_the_dopant_percent": 1.8}, "next_valleys": [{"band": "conduction", "at": "L", "from_the_edge_when_undoped_eV": 0.409, "change_eV": 0.001}], "free_holes": {"with_the_dopant": {"fermi_level_below_the_valence_edge_eV": 0.218, "fermi_level_below_the_conduction_edge_eV": 1.131, "absorption_edge's_rise_eV": 0.389, "optical_mass_in_electron_masses": 0.405, "unscreened_plasma_energy_eV": 1.53}, "undoped_in_a_uniform_background": {"gap_change_eV": 0.006, "fermi_level_below_the_valence_edge_eV": 0.224, "absorption_edge's_rise_eV": 0.414, "optical_mass_in_electron_masses": 0.404, "unscreened_plasma_energy_eV": 1.53}, "undoped_with_rigid_bands": {"fermi_level_below_the_valence_edge_eV": 0.225, "absorption_edge's_rise_eV": 0.409, "optical_mass_in_electron_masses": 0.402, "unscreened_plasma_energy_eV": 1.53, "states_at_the_fermi_level_per_eV_cm3": 4.7e+21}, "rigid_bands'_change_with_spin_orbit_coupling": {"fermi_level's_depth_eV": 0.097, "optical_mass_percent": 24}}, "band_at_the_fermi_surface": {"slope_over_the_undoped_band's": 0.99, "at_each_pair_of_k_points": [0.99, 0.99, 0.99, 0.99], "with_only_the_seven_nearest_put_down_to_the_array": 0.98, "with_the_array's_own_slowing": 0.97, "weight_kept_percent": 96, "on_the_dopant_percent": 2.2, "mostly_in_its_shell": "p", "on_the_replaced_atom_when_undoped_percent": 0.9}, "scattering_potential_for_holes_eV_ang3": 43.0}, "TASK, a meta-GGA made for band gaps": {"k_mesh": "6×6×6, shifted off Γ", "spin": "It was run without spin.", "outcome": "Each dopant gives 1 free hole to the host's valence band, or 6.9×10²⁰ cm⁻³.", "gap_change_eV": -0.026, "conduction_edge": {"shift_eV": 0.059, "weight_kept_percent": 96, "on_the_dopant_percent": 0.4}, "valence_edge": {"shift_eV": 0.085, "weight_kept_percent": 98, "on_the_dopant_percent": 1.9}, "next_valleys": [{"band": "conduction", "at": "L", "from_the_edge_when_undoped_eV": 0.337, "change_eV": 0.004}], "free_holes": {"with_the_dopant": {"fermi_level_below_the_valence_edge_eV": 0.229, "fermi_level_below_the_conduction_edge_eV": 1.753, "absorption_edge's_rise_eV": 0.376, "optical_mass_in_electron_masses": 0.397, "unscreened_plasma_energy_eV": 1.54}, "undoped_in_a_uniform_background": {"gap_change_eV": 0.009, "fermi_level_below_the_valence_edge_eV": 0.235, "absorption_edge's_rise_eV": 0.418, "optical_mass_in_electron_masses": 0.396, "unscreened_plasma_energy_eV": 1.55}, "undoped_with_rigid_bands": {"fermi_level_below_the_valence_edge_eV": 0.236, "absorption_edge's_rise_eV": 0.41, "optical_mass_in_electron_masses": 0.394, "unscreened_plasma_energy_eV": 1.55, "states_at_the_fermi_level_per_eV_cm3": 4.6e+21}}, "band_at_the_fermi_surface": {"slope_over_the_undoped_band's": 0.99, "at_each_pair_of_k_points": [0.99, 0.99, 0.99, 0.99], "with_only_the_seven_nearest_put_down_to_the_array": 0.98, "with_the_array's_own_slowing": 0.97, "weight_kept_percent": 95, "on_the_dopant_percent": 2.4, "mostly_in_its_shell": "d", "on_the_replaced_atom_when_undoped_percent": 0.8}, "scattering_potential_for_holes_eV_ang3": 47.0}, "LAK, a meta-GGA made for gaps and bonding": {"k_mesh": "6×6×6, shifted off Γ", "spin": "It was run without spin.", "outcome": "Each dopant gives 1 free hole to the host's valence band, or 6.9×10²⁰ cm⁻³.", "gap_change_eV": -0.028, "conduction_edge": {"shift_eV": 0.056, "weight_kept_percent": 95, "on_the_dopant_percent": 0.4}, "valence_edge": {"shift_eV": 0.084, "weight_kept_percent": 98, "on_the_dopant_percent": 2.0}, "next_valleys": [{"band": "conduction", "at": "L", "from_the_edge_when_undoped_eV": 0.269, "change_eV": 0.007}], "free_holes": {"with_the_dopant": {"fermi_level_below_the_valence_edge_eV": 0.214, "fermi_level_below_the_conduction_edge_eV": 1.599, "absorption_edge's_rise_eV": 0.357, "optical_mass_in_electron_masses": 0.423, "unscreened_plasma_energy_eV": 1.5}, "undoped_in_a_uniform_background": {"gap_change_eV": 0.0, "fermi_level_below_the_valence_edge_eV": 0.221, "absorption_edge's_rise_eV": 0.393, "optical_mass_in_electron_masses": 0.421, "unscreened_plasma_energy_eV": 1.5}, "undoped_with_rigid_bands": {"fermi_level_below_the_valence_edge_eV": 0.222, "absorption_edge's_rise_eV": 0.393, "optical_mass_in_electron_masses": 0.419, "unscreened_plasma_energy_eV": 1.5, "states_at_the_fermi_level_per_eV_cm3": 4.9e+21}}, "band_at_the_fermi_surface": {"slope_over_the_undoped_band's": 0.99, "at_each_pair_of_k_points": [0.99, 0.99, 0.99, 0.99], "with_only_the_seven_nearest_put_down_to_the_array": 0.98, "with_the_array's_own_slowing": 0.96, "weight_kept_percent": 95, "on_the_dopant_percent": 2.6, "mostly_in_its_shell": "p", "on_the_replaced_atom_when_undoped_percent": 0.9}, "scattering_potential_for_holes_eV_ang3": 46.0}, "agreement": "The methods agree on the number of free carriers. At the undoped lattice the gap narrows in HSE06, r²SCAN, TASK and LAK. Against the rigid bands', the optical mass changes by no more than 8% in HSE06, r²SCAN, TASK and LAK."}, "run_times": ["PBEsol relaxation of a doped cell in VASP, 6 runs (64 atoms): 267 to 347 s each on 8 vCPUs (AMD EPYC).", "r²SCAN relaxation of a doped cell in VASP, 3 runs (64 atoms): 1,389 to 4,270 s each on 32 vCPUs (AMD EPYC).", "r²SCAN bands of the doped cell in VASP (64 atoms): 1,445 s on 32 vCPUs (AMD EPYC).", "r²SCAN stress of the doped cell in VASP (64 atoms): 889 s on 32 vCPUs (AMD EPYC).", "r²SCAN stress of the undoped cell in VASP (64 atoms): 769 s on 32 vCPUs (AMD EPYC).", "r²SCAN bands of the undoped cell in VASP (64 atoms): 922 s on 32 vCPUs (AMD EPYC).", "r²SCAN bands of the undoped cell with carriers in a uniform background in VASP (64 atoms): 942 s on 32 vCPUs (AMD EPYC).", "TASK bands of the doped cell in VASP (64 atoms): 919 s on 32 vCPUs (Intel Xeon).", "TASK bands of the undoped cell in VASP (64 atoms): 847 s on 32 vCPUs (AMD EPYC).", "TASK bands of the undoped cell with carriers in a uniform background in VASP (64 atoms): 1,055 s on 32 vCPUs (AMD EPYC).", "LAK bands of the doped cell in VASP (64 atoms): 1,297 s on 32 vCPUs (AMD EPYC).", "LAK bands of the undoped cell in VASP (64 atoms): 983 s on 32 vCPUs (AMD EPYC).", "LAK bands of the undoped cell with carriers in a uniform background in VASP (64 atoms): 703 s on 32 vCPUs (Intel Xeon).", "HSE06 bands of the doped cell in VASP (64 atoms): 5,228 s on 32 vCPUs (AMD EPYC).", "HSE06 bands of the undoped cell in VASP (64 atoms): 6,472 s on 32 vCPUs (AMD EPYC).", "HSE06 bands of the undoped cell with carriers in a uniform background in VASP (64 atoms): 5,517 s on 32 vCPUs (AMD EPYC)."]}